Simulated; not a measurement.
{"series": "Exchange of NMe2 in Ta(NMe2)5 with a co-reactant, in the gas", "what_changes": "the co-reactant", "about": "These values are gathered from the members' own records, and the series may have further members that aren't given here. A pair of members is compared in the methods that have both. The methods disagree on it if two put it in opposite orders, each by more than any stated margin, and it's otherwise too close to tell if one is within that margin. Signs are counted likewise. A percentage is null where the mean size is within the margin. Agreement between methods doesn't show that they're right.", "quantities": [{"quantity": "the reaction's enthalpy at 298 K, in kJ/mol", "methods_and_checks": ["Single points, in Gaussian bases, on PBE0-D3(BJ) structures, with shared vibrational and spin–orbit terms. CCSD(T) is in a triple-zeta basis, with MP2's correction to quadruple zeta. A member may never have been made. The check that follows covers only the members that are marked as within it. On 30 measured exchange enthalpies (nearly all the mean, per ligand, of replacing all of a centre's halides, methyls or hydrides with HF or water), ωB97M-V is off by a mean of 5 kJ/mol (11%), and passes the marks that were set beforehand."], "members": [{"member": "H2, which leaves H on the centre and gives H–NMe2", "ωB97M-V": 53.8, "PBE0-D3(BJ)": 48.2, "r²SCAN-D4": 59.8, "ωB97M(2)": 59.3}, {"member": "SiH4, which leaves H on the centre and gives SiH3–NMe2", "ωB97M-V": 20.0, "PBE0-D3(BJ)": 18.6, "r²SCAN-D4": 24.9, "ωB97M(2)": 25.8}, {"member": "HF, which leaves F on the centre and gives H–NMe2", "ωB97M-V": -113.0, "PBE0-D3(BJ)": -108.2, "r²SCAN-D4": -116.7, "ωB97M(2)": -107.2}, {"member": "NH3, which leaves NH2 on the centre and gives H–NMe2", "ωB97M-V": -4.3, "PBE0-D3(BJ)": -4.9, "r²SCAN-D4": -4.4, "ωB97M(2)": -0.9}, {"member": "H2O, which leaves OH on the centre and gives H–NMe2", "ωB97M-V": -48.4, "PBE0-D3(BJ)": -46.8, "r²SCAN-D4": -52.0, "ωB97M(2)": -44.0}, {"member": "H2S, which leaves SH on the centre and gives H–NMe2", "ωB97M-V": -39.1, "PBE0-D3(BJ)": -48.1, "r²SCAN-D4": -43.4, "ωB97M(2)": -41.9}], "agreement": {"margin": 4.0, "all methods": {"on_each_member's_sign": {"agree": 5, "disagree": 0, "too_close_to_tell": 1}, "on_each_pair's_order": {"agree": 14, "disagree": 0, "too_close_to_tell": 1}}, "PBE0-D3(BJ) against ωB97M-V": {"on_each_member's_sign": {"agree": 6, "disagree": 0}, "on_each_pair's_order": {"agree": 14, "disagree": 0, "too_close_to_tell": 1}, "mean_difference": -1.7, "mean_absolute_difference_as_percent_of_the_mean_size": 8.3, "mean_absolute_difference_in_changes_between_members_as_percent_of_their_mean_size": 8.5}, "r²SCAN-D4 against ωB97M-V": {"on_each_member's_sign": {"agree": 6, "disagree": 0}, "on_each_pair's_order": {"agree": 15, "disagree": 0}, "mean_difference": -0.133, "mean_absolute_difference_as_percent_of_the_mean_size": 8.1, "mean_absolute_difference_in_changes_between_members_as_percent_of_their_mean_size": 7.5}, "ωB97M(2) against ωB97M-V": {"on_each_member's_sign": {"agree": 5, "disagree": 0, "too_close_to_tell": 1}, "on_each_pair's_order": {"agree": 14, "disagree": 0, "too_close_to_tell": 1}, "mean_difference": 3.68, "mean_absolute_difference_as_percent_of_the_mean_size": 9.9, "mean_absolute_difference_in_changes_between_members_as_percent_of_their_mean_size": 4.8}}}, {"quantity": "the saddle point's enthalpy over the separate reactants at 298 K, in kJ/mol", "methods_and_checks": ["Single points, in Gaussian bases, on PBE0-D3(BJ) structures, with shared vibrational and spin–orbit terms. CCSD(T) is in a triple-zeta basis, with MP2's correction to quadruple zeta. A member may never have been made. The check that follows covers only the members that are marked as within it. A check on 9 measured activation energies (of β-hydride elimination from alkyls of B, Al and Ga, and of the decay of SiH4, Si2H6 and GeH4) missed its marks, as only 5 gave a saddle in PBE0. With ωB97M-V added for such saddles, 9 of the same cases give one, and ωB97M-V is off by a mean of 10 kJ/mol (6.3%), and most on Si2H6, whose saddle lies under its products. Its changes between like molecules are 83% off, and too few are clear for a verdict. Any complex of the two reactants isn't calculated here. Where a Lewis acid meets a base such as NH3 or H2O, the barrier from their complex can be higher by 100 kJ/mol or more."], "members": [{"member": "H2, which leaves H on the centre and gives H–NMe2", "ωB97M-V": 96.1, "PBE0-D3(BJ)": 80.1, "r²SCAN-D4": 84.4, "ωB97M(2)": 90.9}, {"member": "HF, which leaves F on the centre and gives H–NMe2", "note": "The saddle lies below the separate reactants, which first bind to each other.", "ωB97M-V": -38.2, "PBE0-D3(BJ)": -42.3, "r²SCAN-D4": -49.4, "ωB97M(2)": -38.6}, {"member": "NH3, which leaves NH2 on the centre and gives H–NMe2", "ωB97M-V": 20.2, "PBE0-D3(BJ)": 15.8, "r²SCAN-D4": 16.3, "ωB97M(2)": 16.4}, {"member": "H2O, which leaves OH on the centre and gives H–NMe2", "note": "The saddle lies below the separate reactants, which first bind to each other.", "ωB97M-V": -12.3, "PBE0-D3(BJ)": -12.8, "r²SCAN-D4": -17.7, "ωB97M(2)": -15.6}, {"member": "H2S, which leaves SH on the centre and gives H–NMe2", "ωB97M-V": 13.0, "PBE0-D3(BJ)": 4.5, "r²SCAN-D4": 1.1, "ωB97M(2)": 10.4}], "agreement": {"margin": 4.0, "all methods": {"on_each_member's_sign": {"agree": 4, "disagree": 0, "too_close_to_tell": 1}, "on_each_pair's_order": {"agree": 10, "disagree": 0}}, "PBE0-D3(BJ) against ωB97M-V": {"on_each_member's_sign": {"agree": 5, "disagree": 0}, "on_each_pair's_order": {"agree": 10, "disagree": 0}, "mean_difference": -6.7, "mean_absolute_difference_as_percent_of_the_mean_size": 18.6, "mean_absolute_difference_in_changes_between_members_as_percent_of_their_mean_size": 11.8}, "r²SCAN-D4 against ωB97M-V": {"on_each_member's_sign": {"agree": 4, "disagree": 0, "too_close_to_tell": 1}, "on_each_pair's_order": {"agree": 10, "disagree": 0}, "mean_difference": -8.82, "mean_absolute_difference_as_percent_of_the_mean_size": 24.5, "mean_absolute_difference_in_changes_between_members_as_percent_of_their_mean_size": 7.4}, "ωB97M(2) against ωB97M-V": {"on_each_member's_sign": {"agree": 5, "disagree": 0}, "on_each_pair's_order": {"agree": 10, "disagree": 0}, "mean_difference": -3.06, "mean_absolute_difference_as_percent_of_the_mean_size": 8.5, "mean_absolute_difference_in_changes_between_members_as_percent_of_their_mean_size": 3.6}}}]}